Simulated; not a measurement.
{"material": "amorphous SiO₂/largely crystalline HfO₂ with an oxide layer of Tl, at 10.9×10¹⁴ cations/cm²", "family": "thinner and thicker dipole layers between amorphous silica and largely crystalline hafnia", "design": {"dopant": "Tl", "codopant": null, "share": 50, "cations": 12}, "added_cations_1e14_per_cm2": {"Tl": 10.88}, "method": "Learned potentials made this structure. NEP89 quenched the two films, and PET-MAD relaxed them, and then, with every mass set to 25 u, melted the middle of the stack at 5000 K, held it at 3200 K for 4.5 ps, cooled it to 1400 K in 9 ps and then to 100 K, and relaxed it. r²SCAN at 500 eV (PAW, Γ point, dipole correction) then relaxed it for up to 12 steps, towards 0.12 eV/Å. Atoms tagged 0 stayed where the potentials put them, and those tagged 2 moved as one body. The undoped stacks' and crystalline oxides' values were calculated beforehand in the DFT code, with the same PAW files. A threshold shift is the vacuum step of a blank, which is the same stack with a layer of HfO₂, less this stack's. The blank's layer has as many cations as this one. What HSE06 adds to the blank is taken from a blank with eight. No cell was tested for whether bonds still join the silica to the hafnia.", "check_against_measurements": "At this dose the method failed its check. With La, Al and Y, mean shifts from the blank were 0.37 V off, where predicting no shift gives 0.29, though the three came out in the measured order. From the stack with no layer, which wasn't the check's zero, they were 0.20 V off. The measured values were interpolated or scaled from other doses, and the other elements and quantities are unchecked at this one. No measured shift was compared for Tl.", "limits": "There is no silicon channel, gate metal or fixed charge, and the layer was put at the interface by hand. The potentials have no explicit long-range electrostatics. PET-MAD's energies favour large dipoles more than r²SCAN's do, so it probably exaggerates differences between layers. The slab's free faces can set its gap. The melt's height is fixed by an assumed volume for each oxide, which the added thickness mostly repeats.", "note": "This is one small glass. Its step scatters from glass to glass by 0.6 to 1.2 V, depending on the layer, so only the mean of many is a prediction. A state's shares are as the DFT code divides it among the atoms, and another division would give other shares.", "zero_of_the_shifts": "The blank only adds HfO₂ to HfO₂, which should shift nothing, yet its vacuum step lies 0.41 ± 0.05 V from that of the stack with no layer, for an unknown cause. So the zero of these shifts is unsure by about that much, and those from the blank were mostly more negative than the measured ones.", "threshold_shift_of_all_cells_V": {"mean": -1.462, "standard_error": 0.076, "cells": 119, "mean_from_the_stack_with_no_layer": -1.042}, "r2SCAN": {"vacuum_step_hafnia_less_silica_eV": 0.556, "slab_gap_eV": 2.488, "highest_filled_state_shares": {"Si": 0.0, "O": 0.93, "Hf": 0.04, "Tl": 0.03}, "lowest_empty_state_shares": {"Si": 0.01, "O": 0.26, "Hf": 0.03, "Tl": 0.7}, "threshold_shift_V": -2.399, "largest_force_left_eV_per_angstrom": 0.108, "dopants": {"Tl": {"effective_coordination_number": 3.68, "oxygen_bond_angstrom": 2.639, "share_of_its_oxygens_on_Si": 0.23, "share_of_its_oxygens_on_Hf": 0.77}}, "Si_O_Si_bridges": 46, "oxygens_on_one_Si": 4, "O_O_bonds": 0}, "structure_from_the_learned_potentials": {"cell_angstrom": [10.5, 10.5, 31.0], "elements": "Si O O O O Si O Si O O O O O O O O Si O O O O Si Si O Si Si Si Si O O O O O O O O O Si O O O Si Si O O O Si O Si Si Si Si O O Si O O O O O O O Si Si O O Si Si O Si O O Hf O O O Hf O O Hf O Hf Hf Hf O O O Hf Hf Hf O O O O O O O O O O O Hf O Hf Hf O O O Hf Hf O Hf O Hf O O O O O Hf Hf O O O O O Hf O O O O Hf Hf O Hf O O O O O O O Hf Hf O Tl Tl O Tl Tl Tl Tl Tl Tl Tl Tl Tl O O O Tl O", "tags": "111110011001101000000000011101110111111111001001100110110110101100000001212111111121211212121212122122221121111111212222212221112212211122221222111111111111111111", "positions_angstrom": [[1.442, 9.615, 11.687], [6.044, 3.632, 11.467], [1.901, 8.076, 11.459], [10.416, 6.555, 11.899], [4.056, 0.001, 10.614], [8.188, 0.898, 7.056], [1.486, 5.811, 5.407], [4.135, 0.016, 12.243], [9.756, 4.816, 13.63], [5.612, 6.841, 7.404], [10.018, 4.666, 8.666], [8.186, 3.299, 9.971], [9.583, 2.26, 13.815], [2.063, 1.444, 8.027], [8.584, 9.169, 10.791], [3.98, 1.221, 6.079], [5.26, 0.381, 6.649], [0.76, 6.857, 7.723], [5.217, 0.581, 8.25], [10.128, 4.132, 6.16], [8.543, 2.496, 7.383], [6.962, 6.324, 8.202], [1.515, 7.2, 6.316], [6.756, 0.891, 6.244], [4.861, 9.972, 9.358], [1.46, 6.505, 11.44], [9.486, 2.454, 10.465], [8.148, 1.514, 14.202], [9.312, 0.175, 6.082], [2.53, 10.363, 12.623], [8.1, 5.296, 11.633], [1.558, 3.49, 13.561], [3.102, 7.544, 6.53], [10.489, 9.793, 12.416], [4.691, 1.504, 12.573], [4.96, 9.4, 13.003], [6.242, 9.376, 9.97], [10.476, 3.434, 13.143], [1.375, 10.398, 10.286], [10.407, 1.833, 9.304], [6.56, 5.438, 9.539], [5.495, 2.871, 12.801], [1.259, 4.335, 6.121], [4.125, 8.691, 8.665], [1.567, 5.811, 9.986], [7.865, 5.227, 7.337], [2.407, 1.551, 6.397], [8.275, 7.06, 13.532], [9.101, 6.022, 12.687], [0.943, 5.465, 8.544], [9.067, 4.085, 7.416], [7.734, 9.17, 9.381], [6.835, 2.473, 13.723], [0.387, 9.993, 7.946], [8.999, 10.262, 11.942], [8.145, 0.078, 13.32], [1.448, 0.438, 5.701], [8.871, 1.188, 11.231], [4.315, 3.868, 13.39], [7.754, 7.709, 8.635], [10.394, 3.294, 11.524], [8.077, 10.421, 8.401], [7.207, 4.415, 10.637], [2.823, 4.58, 13.596], [0.643, 8.482, 5.764], [5.111, 9.277, 6.325], [0.287, 9.986, 6.323], [4.492, 8.036, 7.208], [2.027, 2.975, 5.663], [0.948, 0.635, 8.948], [1.867, 4.512, 7.624], [3.54, 9.809, 21.852], [8.37, 9.689, 24.054], [2.877, 5.966, 21.937], [4.49, 9.682, 25.54], [5.632, 2.93, 21.066], [4.272, 1.137, 21.377], [0.013, 1.486, 19.355], [8.72, 9.749, 21.813], [9.37, 1.374, 17.689], [8.91, 7.177, 19.267], [2.056, 6.424, 20.162], [0.536, 0.928, 25.151], [8.935, 7.788, 21.236], [7.255, 0.94, 23.771], [3.259, 0.112, 17.252], [4.162, 8.01, 16.499], [5.787, 0.935, 25.165], [4.105, 4.396, 21.377], [3.127, 6.173, 24.06], [3.316, 4.798, 19.592], [1.681, 9.675, 25.579], [8.174, 1.252, 15.773], [4.49, 6.177, 25.542], [8.406, 6.014, 21.948], [1.682, 6.173, 25.579], [1.95, 7.162, 18.137], [6.935, 6.189, 25.593], [1.685, 2.674, 25.578], [0.571, 5.069, 19.572], [4.54, 4.433, 23.577], [0.538, 7.926, 25.156], [4.536, 0.93, 23.579], [0.537, 4.426, 25.154], [3.441, 8.779, 18.197], [7.803, 0.972, 19.079], [4.493, 2.685, 25.534], [6.963, 8.123, 20.655], [1.783, 0.902, 18.575], [5.095, 8.627, 21.062], [3.818, 7.529, 19.914], [7.821, 0.847, 21.047], [0.446, 7.707, 20.52], [7.243, 4.391, 21.344], [9.783, 0.94, 23.567], [6.04, 0.112, 21.383], [9.787, 7.934, 23.572], [4.54, 7.925, 23.582], [9.74, 9.689, 25.525], [5.786, 4.435, 25.167], [8.373, 6.189, 24.06], [1.631, 9.503, 18.958], [7.258, 7.937, 23.774], [6.936, 2.686, 25.587], [6.932, 9.687, 25.584], [10.001, 6.52, 17.103], [0.071, 8.098, 18.437], [4.928, 9.642, 19.285], [2.009, 0.925, 23.763], [9.741, 6.184, 25.533], [8.247, 2.644, 21.873], [8.371, 2.69, 24.056], [3.126, 9.676, 24.062], [7.795, 4.557, 19.504], [9.442, 5.168, 18.524], [5.676, 5.619, 21.174], [9.784, 4.437, 23.571], [2.013, 7.924, 23.77], [7.257, 4.442, 23.776], [2.009, 4.425, 23.765], [3.31, 1.581, 19.662], [9.743, 2.685, 25.527], [5.788, 7.933, 25.169], [3.125, 2.677, 24.056], [0.765, 1.395, 16.872], [5.242, 6.354, 15.258], [5.364, 10.014, 15.46], [3.152, 2.7, 22.015], [9.202, 8.666, 15.2], [2.371, 1.15, 15.176], [8.067, 4.595, 15.663], [7.171, 8.797, 18.159], [5.907, 7.4, 12.092], [5.514, 5.78, 18.672], [0.49, 3.014, 21.488], [2.039, 4.254, 17.412], [5.38, 1.756, 18.142], [2.466, 5.661, 12.405], [9.62, 9.694, 17.741], [2.924, 5.344, 14.998], [1.896, 7.503, 15.379], [9.351, 3.462, 17.447]]}, "structure_after_r2SCAN": {"cell_angstrom": [10.5, 10.5, 31.0], "elements": "Si O O O O Si O Si O O O O O O O O Si O O O O Si Si O Si Si Si Si O O O O O O O O O Si O O O Si Si O O O Si O Si Si Si Si O O Si O O O O O O O Si Si O O Si Si O Si O O Hf O O O Hf O O Hf O Hf Hf Hf O O O Hf Hf Hf O O O O O O O O O O O Hf O Hf Hf O O O Hf Hf O Hf O Hf O O O O O Hf Hf O O O O O Hf O O O O Hf Hf O Hf O O O O O O O Hf Hf O Tl Tl O Tl Tl Tl Tl Tl Tl Tl Tl Tl O O O Tl O", "tags": "111110011001101000000000011101110111111111001001100110110110101100000001212111111121211212121212122122221121111111212222212221112212211122221222111111111111111111", "positions_angstrom": [[1.405, 9.595, 11.684], [5.858, 3.679, 11.361], [1.813, 8.041, 11.456], [10.288, 6.472, 11.645], [4.024, 0.002, 10.582], [8.188, 0.898, 7.056], [1.486, 5.811, 5.407], [4.077, 0.077, 12.212], [9.759, 4.93, 13.607], [5.612, 6.841, 7.404], [10.018, 4.666, 8.666], [8.146, 3.31, 9.997], [9.356, 2.378, 13.833], [2.063, 1.444, 8.027], [8.565, 9.167, 10.792], [3.98, 1.221, 6.079], [5.26, 0.381, 6.649], [0.76, 6.857, 7.723], [5.217, 0.581, 8.25], [10.128, 4.132, 6.16], [8.543, 2.496, 7.383], [6.962, 6.324, 8.202], [1.515, 7.2, 6.316], [6.756, 0.891, 6.244], [4.861, 9.972, 9.358], [1.374, 6.473, 11.402], [9.447, 2.445, 10.482], [7.918, 1.578, 14.13], [9.312, 0.175, 6.082], [2.504, 10.305, 12.63], [7.95, 5.229, 11.758], [1.434, 3.412, 13.64], [3.102, 7.544, 6.53], [10.457, 9.802, 12.394], [4.422, 1.633, 12.47], [5.025, 9.574, 12.978], [6.234, 9.374, 9.96], [10.362, 3.475, 13.176], [1.376, 10.381, 10.273], [10.402, 1.835, 9.321], [6.57, 5.458, 9.534], [5.295, 2.947, 12.71], [1.259, 4.335, 6.121], [4.125, 8.691, 8.665], [1.628, 5.8, 9.951], [7.865, 5.227, 7.337], [2.407, 1.551, 6.397], [8.344, 7.254, 13.36], [9.056, 6.067, 12.616], [0.943, 5.465, 8.544], [9.067, 4.085, 7.416], [7.728, 9.167, 9.39], [6.648, 2.49, 13.541], [0.387, 9.993, 7.946], [8.958, 10.254, 11.962], [8.096, 0.11, 13.321], [1.448, 0.438, 5.701], [8.826, 1.169, 11.215], [4.183, 3.958, 13.39], [7.754, 7.709, 8.635], [10.327, 3.289, 11.556], [8.077, 10.421, 8.401], [7.128, 4.409, 10.655], [2.654, 4.56, 13.656], [0.643, 8.482, 5.764], [5.111, 9.277, 6.325], [0.287, 9.986, 6.323], [4.492, 8.036, 7.208], [2.027, 2.975, 5.663], [0.948, 0.635, 8.948], [1.867, 4.512, 7.624], [2.551, 10.123, 21.913], [7.316, 9.999, 24.154], [1.806, 6.266, 22.023], [3.435, 9.992, 25.64], [4.59, 3.254, 21.231], [3.287, 1.472, 21.53], [-0.91, 1.68, 19.46], [7.684, 10.04, 21.906], [8.475, 1.625, 17.767], [7.888, 7.49, 19.321], [1.011, 6.701, 20.254], [-0.519, 1.238, 25.251], [7.909, 8.088, 21.315], [6.201, 1.25, 23.87], [2.281, 0.335, 17.293], [3.152, 8.225, 16.485], [4.732, 1.245, 25.264], [3.057, 4.702, 21.496], [2.073, 6.483, 24.16], [2.265, 5.068, 19.694], [0.626, 9.985, 25.678], [7.742, 1.39, 15.696], [3.435, 6.487, 25.641], [7.363, 6.334, 22.04], [0.628, 6.482, 25.678], [0.922, 7.383, 18.165], [5.88, 6.499, 25.692], [0.63, 2.984, 25.677], [-0.494, 5.354, 19.619], [3.485, 4.742, 23.676], [-0.517, 8.236, 25.255], [3.481, 1.24, 23.679], [-0.518, 4.735, 25.254], [2.436, 8.976, 18.216], [6.907, 1.152, 19.148], [3.438, 2.994, 25.633], [5.94, 8.424, 20.716], [0.862, 1.143, 18.687], [4.051, 8.931, 21.122], [2.752, 7.809, 19.994], [6.841, 1.136, 21.129], [-0.582, 7.997, 20.573], [6.201, 4.704, 21.492], [8.728, 1.25, 23.667], [5.034, 0.428, 21.371], [8.732, 8.244, 23.671], [3.485, 8.235, 23.682], [8.685, 9.999, 25.625], [4.732, 4.745, 25.266], [7.318, 6.498, 24.16], [0.657, 9.724, 18.977], [6.203, 8.247, 23.874], [5.881, 2.996, 25.686], [5.878, 9.996, 25.683], [8.92, 6.756, 17.138], [-0.934, 8.346, 18.464], [3.928, 9.839, 19.282], [0.954, 1.235, 23.863], [8.687, 6.493, 25.633], [7.203, 2.944, 21.955], [7.316, 2.999, 24.155], [2.071, 9.986, 24.161], [6.744, 4.858, 19.639], [8.365, 5.446, 18.611], [4.629, 5.937, 21.261], [8.73, 4.747, 23.67], [0.959, 8.234, 23.87], [6.203, 4.752, 23.875], [0.955, 4.735, 23.864], [2.401, 1.832, 19.737], [8.689, 2.995, 25.627], [4.734, 8.242, 25.268], [2.071, 2.987, 24.156], [-0.094, 1.805, 17.019], [4.61, 6.667, 15.552], [4.327, 10.267, 15.537], [2.089, 3.008, 22.097], [7.745, 8.598, 15.398], [0.777, 0.457, 15.306], [7.622, 4.723, 15.449], [6.148, 9.186, 18.292], [5.856, 7.445, 12.286], [4.567, 6.1, 18.844], [-0.565, 3.298, 21.629], [1.077, 4.493, 17.561], [4.35, 1.878, 18.207], [2.257, 5.615, 12.452], [8.776, 9.957, 17.629], [2.674, 5.339, 15.052], [0.967, 7.243, 15.436], [8.288, 3.705, 17.57]]}, "run_times": ["melt and quench of 2 cells with the learned potential PET-MAD, 64 runs (162 atoms): 2,665 to 5,609 s each on 4 vCPUs (AMD EPYC, Intel Xeon).", "r²SCAN relaxation, 119 runs (162 atoms): 107 to 829 s each on 16 vCPUs (AMD EPYC, Intel Xeon).", "HSE06 single point, 4 runs (162 atoms): 426 to 900 s each on 16 vCPUs (AMD EPYC, Intel Xeon)."]}